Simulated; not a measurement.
{"formula": "Hf2ON2", "space_group": "P1", "property": "electric field gradients and quadrupole couplings", "method": {"name": "r²SCAN", "program": "dft", "known_error": "In our tests on 74 crystals, 83 quadrupole couplings of various elements lay typically 10% from the measured ones, and within 25% four times in five, though small ones can be far off."}, "notes": ["The gradients are for atoms at rest. Vzz is the tensor's principal value of largest size. A coupling is the size of eQVzz/h, for the isotope's tabulated quadrupole moment Q (Stone, IAEA, INDC(NDS)-0833, 2021). A site's number counts its element's sites in the structure's order.", "Spin–orbit coupling is left out, which can move the gradients at and beside Hf. In our tests it moved some heavy elements' by next to nothing, and Bi's in Bi₂Se₃ by over half.", "The remaining notes are on the crystal's structure and ground state.", "The gap in r²SCAN is typically 20 to 30% too narrow, by our tests."], "caution": "Some of these results are doubtful; see the notes after them.", "structure": {"cell": {"a": 8.682, "b": 8.698, "c": 8.708, "alpha": 109.31, "beta": 109.46, "gamma": 109.4}, "sites": [["Hf", "1a", 0, 0, 0], ["Hf", "1a", 0.0009, 0.4946, 0.5058], ["Hf", "1a", 0.0414, 0.2893, 0.8243], ["Hf", "1a", 0.2153, 0.2554, 0.547], ["Hf", "1a", 0.2511, 0.046, 0.7928], ["Hf", "1a", 0.2645, 0.5433, 0.2958], ["Hf", "1a", 0.2831, 0.8254, 0.0491], ["Hf", "1a", 0.4671, 0.7844, 0.7496], ["Hf", "1a", 0.4935, 0.0641, 0.5754], ["Hf", "1a", 0.5007, 0.5711, 0.0822], ["Hf", "1a", 0.5311, 0.2798, 0.3179], ["Hf", "1a", 0.7155, 0.7561, 0.5416], ["Hf", "1a", 0.7454, 0.0401, 0.3], ["Hf", "1a", 0.7558, 0.5509, 0.809], ["Hf", "1a", 0.7722, 0.3156, 0.0387], ["Hf", "1a", 0.9647, 0.7889, 0.2588], ["O", "1a", 0.0047, 0.2644, 0.066], ["O", "1a", 0.0236, 0.5842, 0.3046], ["O", "1a", 0.1999, 0.7597, 0.7573], ["O", "1a", 0.4829, 0.3134, 0.5556], ["O", "1a", 0.5203, 0.8018, 0.0179], ["O", "1a", 0.7843, 0.2989, 0.779], ["O", "1a", 0.8018, 0.5505, 0.5723], ["O", "1a", 0.987, 0.0521, 0.2545], ["N", "1a", 0.0209, 0.7668, 0.0309], ["N", "1a", 0.2155, 0.9907, 0.5145], ["N", "1a", 0.2372, 0.5702, 0.0535], ["N", "1a", 0.2582, 0.5014, 0.5278], ["N", "1a", 0.2843, 0.0831, 0.0632], ["N", "1a", 0.2979, 0.3109, 0.8235], ["N", "1a", 0.4799, 0.4922, 0.2841], ["N", "1a", 0.4878, 0.8088, 0.5165], ["N", "1a", 0.5107, 0.0244, 0.3263], ["N", "1a", 0.5233, 0.0683, 0.8374], ["N", "1a", 0.7037, 0.5202, 0.0173], ["N", "1a", 0.7121, 0.7712, 0.8035], ["N", "1a", 0.7422, 0.271, 0.2511], ["N", "1a", 0.7628, 0.8131, 0.3352], ["N", "1a", 0.9743, 0.2731, 0.5635], ["N", "1a", 0.9774, 0.0066, 0.7496]], "relaxed_in": "r²SCAN", "starting_structure": "a calculated one from the Materials Project"}, "values": {"sites": {"Hf1": {"Vzz_1e21_V_per_m2": -20.0, "asymmetry": 0.4, "isotope": "177Hf", "quadrupole_coupling_size_MHz": 1628, "highest_NQR_line_MHz": 343}, "Hf2": {"Vzz_1e21_V_per_m2": -24.7, "asymmetry": 0.39, "isotope": "177Hf", "quadrupole_coupling_size_MHz": 2010, "highest_NQR_line_MHz": 424}, "Hf3": {"Vzz_1e21_V_per_m2": -12.4, "asymmetry": 0.73, "isotope": "177Hf", "quadrupole_coupling_size_MHz": 1010, "highest_NQR_line_MHz": 204}, "Hf4": {"Vzz_1e21_V_per_m2": -26.2, "asymmetry": 0.41, "isotope": "177Hf", "quadrupole_coupling_size_MHz": 2133, "highest_NQR_line_MHz": 449}, "Hf5": {"Vzz_1e21_V_per_m2": 29.9, "asymmetry": 0.32, "isotope": "177Hf", "quadrupole_coupling_size_MHz": 2433, "highest_NQR_line_MHz": 516}, "Hf6": {"Vzz_1e21_V_per_m2": 29.5, "asymmetry": 0.63, "isotope": "177Hf", "quadrupole_coupling_size_MHz": 2403, "highest_NQR_line_MHz": 493}, "Hf7": {"Vzz_1e21_V_per_m2": 23.9, "asymmetry": 0.81, "isotope": "177Hf", "quadrupole_coupling_size_MHz": 1947, "highest_NQR_line_MHz": 388}, "Hf8": {"Vzz_1e21_V_per_m2": -13.4, "asymmetry": 0.11, "isotope": "177Hf", "quadrupole_coupling_size_MHz": 1090, "highest_NQR_line_MHz": 233}, "Hf9": {"Vzz_1e21_V_per_m2": -21.3, "asymmetry": 0.67, "isotope": "177Hf", "quadrupole_coupling_size_MHz": 1732, "highest_NQR_line_MHz": 354}, "Hf10": {"Vzz_1e21_V_per_m2": 25.7, "asymmetry": 0.79, "isotope": "177Hf", "quadrupole_coupling_size_MHz": 2097, "highest_NQR_line_MHz": 419}, "Hf11": {"Vzz_1e21_V_per_m2": -24.3, "asymmetry": 0.46, "isotope": "177Hf", "quadrupole_coupling_size_MHz": 1977, "highest_NQR_line_MHz": 414}, "Hf12": {"Vzz_1e21_V_per_m2": 24.4, "asymmetry": 0.81, "isotope": "177Hf", "quadrupole_coupling_size_MHz": 1992, "highest_NQR_line_MHz": 397}, "Hf13": {"Vzz_1e21_V_per_m2": 31.0, "asymmetry": 0.36, "isotope": "177Hf", "quadrupole_coupling_size_MHz": 2525, "highest_NQR_line_MHz": 534}, "Hf14": {"Vzz_1e21_V_per_m2": 28.7, "asymmetry": 0.25, "isotope": "177Hf", "quadrupole_coupling_size_MHz": 2335, "highest_NQR_line_MHz": 497}, "Hf15": {"Vzz_1e21_V_per_m2": 14.4, "asymmetry": 0.83, "isotope": "177Hf", "quadrupole_coupling_size_MHz": 1176, "highest_NQR_line_MHz": 233}, "Hf16": {"Vzz_1e21_V_per_m2": -20.3, "asymmetry": 0.99, "isotope": "177Hf", "quadrupole_coupling_size_MHz": 1658, "highest_NQR_line_MHz": 318}, "O1": {"Vzz_1e21_V_per_m2": 1.78, "asymmetry": 0.78, "isotope": "17O", "quadrupole_coupling_size_MHz": 1.1, "highest_NQR_line_MHz": 0.303}, "O2": {"Vzz_1e21_V_per_m2": -2.12, "asymmetry": 0.5, "isotope": "17O", "quadrupole_coupling_size_MHz": 1.31, "highest_NQR_line_MHz": 0.377}, "O3": {"Vzz_1e21_V_per_m2": 2.08, "asymmetry": 0.73, "isotope": "17O", "quadrupole_coupling_size_MHz": 1.29, "highest_NQR_line_MHz": 0.357}, "O4": {"Vzz_1e21_V_per_m2": -1.94, "asymmetry": 0.95, "isotope": "17O", "quadrupole_coupling_size_MHz": 1.2, "highest_NQR_line_MHz": 0.321}, "O5": {"Vzz_1e21_V_per_m2": 1.82, "asymmetry": 0.82, "isotope": "17O", "quadrupole_coupling_size_MHz": 1.13, "highest_NQR_line_MHz": 0.308}, "O6": {"Vzz_1e21_V_per_m2": 1.83, "asymmetry": 0.82, "isotope": "17O", "quadrupole_coupling_size_MHz": 1.14, "highest_NQR_line_MHz": 0.309}, "O7": {"Vzz_1e21_V_per_m2": 2.17, "asymmetry": 0.75, "isotope": "17O", "quadrupole_coupling_size_MHz": 1.35, "highest_NQR_line_MHz": 0.371}, "O8": {"Vzz_1e21_V_per_m2": 1.86, "asymmetry": 0.72, "isotope": "17O", "quadrupole_coupling_size_MHz": 1.15, "highest_NQR_line_MHz": 0.318}, "N1": {"Vzz_1e21_V_per_m2": 1.61, "asymmetry": 0.8, "Vzz_axis": "at 64° to its shortest bond (to Hf)", "isotope": "14N", "quadrupole_coupling_size_MHz": 0.797, "highest_NQR_line_MHz": 0.757}, "N2": {"Vzz_1e21_V_per_m2": 1.21, "asymmetry": 0.8, "Vzz_axis": "at 45° to its shortest bond (to Hf)", "isotope": "14N", "quadrupole_coupling_size_MHz": 0.598, "highest_NQR_line_MHz": 0.568}, "N3": {"Vzz_1e21_V_per_m2": 1.1, "asymmetry": 0.6, "Vzz_axis": "at 68° to its shortest bond (to Hf)", "isotope": "14N", "quadrupole_coupling_size_MHz": 0.543, "highest_NQR_line_MHz": 0.489}, "N4": {"Vzz_1e21_V_per_m2": 1.57, "asymmetry": 0.62, "Vzz_axis": "at 79° to its shortest bond (to Hf)", "isotope": "14N", "quadrupole_coupling_size_MHz": 0.773, "highest_NQR_line_MHz": 0.699}, "N5": {"Vzz_1e21_V_per_m2": 1.56, "asymmetry": 0.7, "Vzz_axis": "at 83° to its shortest bond (to Hf)", "isotope": "14N", "quadrupole_coupling_size_MHz": 0.772, "highest_NQR_line_MHz": 0.715}, "N6": {"Vzz_1e21_V_per_m2": 1.18, "asymmetry": 0.84, "Vzz_axis": "at 27° to its shortest bond (to Hf)", "isotope": "14N", "quadrupole_coupling_size_MHz": 0.582, "highest_NQR_line_MHz": 0.558}, "N7": {"Vzz_1e21_V_per_m2": 1.25, "asymmetry": 0.77, "Vzz_axis": "at 61° to its shortest bond (to Hf)", "isotope": "14N", "quadrupole_coupling_size_MHz": 0.62, "highest_NQR_line_MHz": 0.584}, "N8": {"Vzz_1e21_V_per_m2": 1.68, "asymmetry": 0.37, "Vzz_axis": "at 71° to its shortest bond (to Hf)", "isotope": "14N", "quadrupole_coupling_size_MHz": 0.828, "highest_NQR_line_MHz": 0.698}, "N9": {"Vzz_1e21_V_per_m2": 1.25, "asymmetry": 0.45, "Vzz_axis": "at 64° to its shortest bond (to Hf)", "isotope": "14N", "quadrupole_coupling_size_MHz": 0.62, "highest_NQR_line_MHz": 0.534}, "N10": {"Vzz_1e21_V_per_m2": 1.41, "asymmetry": 0.25, "Vzz_axis": "at 78° to its shortest bond (to Hf)", "isotope": "14N", "quadrupole_coupling_size_MHz": 0.696, "highest_NQR_line_MHz": 0.565}, "N11": {"Vzz_1e21_V_per_m2": 0.98, "asymmetry": 0.9, "Vzz_axis": "at 59° to its shortest bond (to Hf)", "isotope": "14N", "quadrupole_coupling_size_MHz": 0.483, "highest_NQR_line_MHz": 0.47}, "N12": {"Vzz_1e21_V_per_m2": -1.53, "asymmetry": 0.67, "Vzz_axis": "at 35° to its shortest bond (to Hf)", "isotope": "14N", "quadrupole_coupling_size_MHz": 0.754, "highest_NQR_line_MHz": 0.691}, "N13": {"Vzz_1e21_V_per_m2": 1.6, "asymmetry": 0.2, "Vzz_axis": "at 83° to its shortest bond (to Hf)", "isotope": "14N", "quadrupole_coupling_size_MHz": 0.79, "highest_NQR_line_MHz": 0.632}, "N14": {"Vzz_1e21_V_per_m2": 1.08, "asymmetry": 0.86, "Vzz_axis": "at 28° to its shortest bond (to Hf)", "isotope": "14N", "quadrupole_coupling_size_MHz": 0.532, "highest_NQR_line_MHz": 0.513}, "N15": {"Vzz_1e21_V_per_m2": -1.06, "asymmetry": 0.53, "Vzz_axis": "at 42° to its shortest bond (to Hf)", "isotope": "14N", "quadrupole_coupling_size_MHz": 0.522, "highest_NQR_line_MHz": 0.462}, "N16": {"Vzz_1e21_V_per_m2": 1.69, "asymmetry": 0.5, "Vzz_axis": "at 30° to its shortest bond (to Hf)", "isotope": "14N", "quadrupole_coupling_size_MHz": 0.833, "highest_NQR_line_MHz": 0.728}}}, "ground_state": {"method": "r²SCAN", "program": "dft", "energy_above_hull_meV_per_atom": 0, "magnetic_order": "none"}, "notes_on_the_results": {"notes": ["By Löwdin's projections, N1's p orbital along the axis of Vzz holds 1.41 electrons, and the two across it 1.45 each on average; N16's p orbital along the axis of Vzz holds 1.42 electrons, and the two across it 1.45 each on average; N8's p orbital along the axis of Vzz holds 1.40 electrons, and the two across it 1.44 each on average. These counts move charge from anions to cations, so they compare only between sites with like neighbours, and to about 0.03 electron. In our tests an imbalance of under 0.2 electron followed the gradient poorly.", "Where the asymmetry is near 1, Vzz's sign and axis say little."]}, "run_times": {"this_property": ["r²SCAN single point with electric field gradients (40 atoms, 96 k-points): 92 s on 16 vCPUs (AMD EPYC).", "r²SCAN single point (40 atoms, 96 k-points): 2.2 min on 16 vCPUs (AMD EPYC).", "Together these used 60 vCPU-minutes."]}}